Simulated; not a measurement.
{"formula": "Sc5AlSn3", "space_group": "P6_3/mcm", "property": "magnetic ordering temperature, exchange couplings and magnons", "method": {"name": "r²SCAN linear response, with a classical Monte Carlo", "program": "The DFT code and UppASD 6.0.2"}, "notes": ["The spins are turned slightly, with all the electrons free to relax, and the energy is mapped on E = −Σ J e·e over pairs of unit vectors, so a positive J favours parallel spins.", "The model leaves out anisotropy, which can hold a collinear order against a small gain.", "The Curie–Weiss temperature is much rougher than an ordering temperature, and can have the wrong sign where couplings compete.", "A coupling's neighbours are the number of such pairs that an atom of its first site has, on average.", "An element's sites are numbered as they come in the structure.", "The values leave out spin–orbit coupling."], "caution": "Some of these results are doubtful; see the notes after them.", "values": {"neel_temperature_K": null, "mean_field_temperature_K": 68, "curie_weiss_temperature_K": 48, "model_keeps_the_order": false, "magnon_bandwidth_meV": null, "mean_spins_with_what_they_induce_μB": {"Sc1": 0.46}, "chief_couplings": [{"pair": "Sc1–Sc1", "distance_Å": 3.05, "neighbours": 2, "spins": "parallel", "J_meV": 6.07}, {"pair": "Sc1–Sc1", "distance_Å": 5.01, "neighbours": 3, "spins": "opposed", "J_meV": 0.52}, {"pair": "Sc1–Sc1", "distance_Å": 5.86, "neighbours": 6, "spins": "opposed", "J_meV": -0.61}, {"pair": "Sc1–Sc1", "distance_Å": 6.09, "neighbours": 2, "spins": "parallel", "J_meV": 1.56}, {"pair": "Sc1–Sc1", "distance_Å": 7.89, "neighbours": 6, "spins": "opposed", "J_meV": -0.13}, {"pair": "Sc1–Sc1", "distance_Å": 10.02, "neighbours": 3, "spins": "opposed", "J_meV": 0.43}]}, "structure": {"cell": {"a": 8.675, "c": 6.093}, "sites": [["Sc", "4d", "1/3", "2/3", 0], ["Sc", "6g", 0.2696, 0, 0.25], ["Al", "2b", 0, 0, 0], ["Sn", "6g", 0.6176, 0, 0.25]], "relaxed_in": "r²SCAN", "starting_structure": "a calculated one from the Open Quantum Materials Database"}, "ground_state": {"method": "r²SCAN", "program": "dft", "energy_above_hull_meV_per_atom": 52, "magnetic_order": "antiferromagnetic", "kind_of_order_is_decided_in_this_method": false}, "notes_on_the_results": {"notes": ["No d or f shell in it has a moment of over 0.25 μB, so the model takes the atoms with the largest moments for its spins. Such moments needn't act as rigid spins, so its temperatures may be far off.", "In this calculation it is a metal.", "All of one atom's couplings add up to: Sc1 +17.6 meV. In such a sum each counts as positive where it favours this order. The model fades them out between 12 and 24 Å, and each sum is of the faded ones, though the chief couplings are given whole. In the model, parallel spins lie 2.6 meV per spin above this order, with the structure held.", "Cooled in UppASD, the model ends in a spiral or canted state, 0.05 meV per spin below this order. That gain is 0.5% of the cooled state's energy. In that state the Sc1–Sc1 pairs at 5.86 Å that are opposed in this order have a mean cosine of −0.88, and the Sc1–Sc1 pairs at 10.02 Å that are opposed in this order have a mean cosine of −0.57.", "In a classical Monte Carlo (UppASD) the cooled state orders at 28 K, against 68 K in mean field. Since that state isn't the collinear order that was calculated, only the mean-field figure, which is nearly the same for both, is given as a value. In two directions or three the order has next to no stiffness against a slow twist, since its couplings are weak there, or cancel. The Monte Carlo's figure then rests on what little holds the order together, and on the shape of the sample that was simulated, so it isn't given as a value. Whether and where the real crystal orders would also depend on quantum fluctuations and on the anisotropy, which is left out.", "The response is on a k-mesh of 288 points, with a smearing of 0.1 eV.", "A metal's distant couplings converge slowly. In our test on 142 metals of up to 16 atoms, by the force theorem, a k-mesh 1.5 times as fine, with the couplings faded out by 36 Å, changed the mean-field temperature by a median 1%. It changed those stiffnesses and magnon speeds that we would give as values by a median 3%, and one in ten by over 14%, and it reversed the order's stability against small turns in 9 of the metals.", "The remaining notes are on the crystal's structure and ground state.", "The magnetic order is undecided, since the lowest states are too close to rank with confidence. DFT often gives a metal weak moments that the real one lacks, so this one's may not be real."]}, "run_times": {"this_property": ["r²SCAN single point (18 atoms, 45 k-points, spin-polarised, light settings): 30 s on 4 vCPUs (Intel Xeon).", "r²SCAN single point with exchange couplings (18 atoms, 288 k-points, spin-polarised): 14 min on 60 vCPUs (Intel Xeon).", "UppASD, classical Heisenberg Monte Carlo temperature scan with the model's ground state (4 spins and 1,222 couplings per cell, supercells of some thousands of spins): 9.3 min on 2 vCPUs (AMD EPYC).", "Together these used 14 vCPU-hours."]}}